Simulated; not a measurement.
{"formula": "SrCa2Sn3Te6", "space_group": "C2/m", "property": "effective masses", "method": {"name": "r²SCAN+rVV10 without spin–orbit coupling or phonons, as the bare bands' conductivity masses, averaged over each edge's carriers at 300 K", "program": "The DFT code and BoltzTraP2 26.3.1", "known_error": "In our tests against HSE06 with spin–orbit coupling, r²SCAN's mean masses were 8% off for the electrons of 12 semiconductors and 13% off for the holes of nine, which were mostly too light."}, "notes": ["A carrier's mass is the harmonic mean over directions.", "The distance to the next band is the least at one k-point, among the states within 0.1 eV of the edge.", "Spin–orbit coupling on its heavy atoms can change the masses markedly.", "Coordinates of k are in the reciprocal axes of the conventional cell.", "The remaining notes are on the crystal's structure and ground state.", "The gap in r²SCAN+rVV10 is typically 20 to 30% too narrow, by our tests.", "With spin–orbit coupling a gap in r²SCAN+rVV10 is usually too narrow, so it needn't be nearer the real one than the gap without."], "structure": {"cell": {"a": 19.835, "b": 4.532, "c": 9.125, "beta": 103.71}, "sites": [["Sr", "2a", 0, 0, 0], ["Ca", "4i", 0.3321, 0, 0.6644], ["Sn", "2c", 0, 0, 0.5], ["Sn", "4i", 0.3328, 0, 0.168], ["Te", "4i", 0.1669, 0, 0.5839], ["Te", "4i", 0.1708, 0, 0.088], ["Te", "4i", 0.4974, 0, 0.7406]], "relaxed_in": "r²SCAN+rVV10", "starting_structure": "a calculated one from the Alexandria database"}, "values": {"electron_mass_mₑ": 0.31, "electron_masses_by_direction_mₑ": {"along b": 0.22, "at 24° from [101]": 0.23, "at 18° from [10−1]": 1.5}, "electron_density_of_states_mass_mₑ": 0.38, "effective_density_of_conduction_states_at_300_K_per_cm3": 5.8e+18, "conduction_bottom_at": "zone-boundary point k = (1, 0, −0.5)", "distance_to_the_next_conduction_band_eV": 0.19, "hole_mass_mₑ": 0.32, "hole_masses_by_direction_mₑ": {"at 21° from [10−1]": 0.39, "across that direction": 0.29}, "hole_density_of_states_mass_mₑ": 0.29, "effective_density_of_valence_states_at_300_K_per_cm3": 3.9e+18, "valence_top_at": "zone-boundary point k = (1, 0, −0.5)", "distance_to_the_next_valence_band_eV": 0.6}, "ground_state": {"method": "r²SCAN+rVV10", "program": "dft", "energy_above_hull_meV_per_atom": 58, "magnetic_order": "none"}, "run_times": {"this_property": ["r²SCAN+rVV10 single point with band energies, 6 runs (12 atoms, 24 k-points): from 11 s (bands at 40 k-points) to 30 s (bands at 320 k-points) on 16 vCPUs (AMD EPYC), summing to 2.5 min.", "BoltzTraP2, band interpolation and Boltzmann transport (12 atoms, 6 bands, 768 irreducible k-points): 28 s on 4 vCPUs (AMD EPYC).", "Together these used 41 vCPU-minutes."]}}